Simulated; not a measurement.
{"formula": "K3AcPu2O9", "space_group": "P3m1", "property": "relaxed structure and formation energy", "method": {"name": "r²SCAN", "program": "dft", "known_error": "On compounds of Pa to Cm in our tests, with or without rVV10, it missed over 50 measured formation enthalpies by 0.07 to 0.08 eV per atom and 147 volumes by 2.2% on average."}, "notes": ["A learned potential took the relaxation's first steps, and DFT finished it. No distortion of lower symmetry was looked for, except any that an order of spins or orbitals brings, so the crystal may be unstable against one.", "The values with spin–orbit coupling rest on a further run, with no atom moved and the spins started along c. All the others leave it out. With Pa to Cm we haven't tested the coupling's effect on the formation energy against measurement, and it can differ much between functionals and between programs.", "The hull is built from a list of measured and predicted phases of these elements, in the same method. Most of those were relaxed by a learned potential and then loosely by DFT, which in a few left the potential's cell as it was.", "In our tests the cohesive energies of Th to Cm missed by up to 1 eV per atom.", "The density takes Pu's mass number as 244.", "A label such as K1 counts that element's sites, in the structure's order.", "The formation energy is relative to bcc K, fcc Ac, distorted δ-Pu (not its usual form, antiferromagnetic in r²SCAN, unlike the real metal) and O₂ molecules.", "Our list of phases has no other structure of this formula, so none was compared.", "A partly filled 5f shell has several states in r²SCAN, and a calculation can end in one that is up to 0.1 eV per atom above the lowest, with another gap and another ranking of the magnetic orders. An order of the 5f electrons can distort a crystal far more here than it really does: in our tests it strained a cubic one by 3.5%.", "The moments on plutonium are the spins alone, without the orbital moment, which opposes the spin and is usually as large or larger. The real moments on plutonium, and their order, may be quite different, or they may vanish.", "Actinium and plutonium have no stable isotopes, so this crystal is radioactive.", "With spin–orbit coupling a gap in r²SCAN is usually too narrow, so it needn't be nearer the real one than the gap without.", "r²SCAN can choose the wrong magnetic order, or give one to a crystal that really has none."], "values": {"formation_energy_eV_per_atom": -2.668, "energy_above_hull_meV_per_atom": 67, "cohesive_energy_eV_per_atom": 5.21, "band_gap_eV": 0.97, "gap_is_direct": false, "least_direct_gap_eV": 0.99, "density_g_per_cm3": 6.36, "volume_Å3_per_atom": 16.99, "magnetic_order": "ferrimagnetic", "kind_of_order_is_decided_in_this_method": true, "net_moment_μB_per_formula_unit": 2.0, "formation_energy_with_spin_orbit_eV_per_atom": -2.734, "band_gap_with_spin_orbit_eV": 0.61, "dimensions_of_bonding": 3, "is_polar": true, "nearest_neighbours_Å": {"Pu–O": 1.98, "Ac–O": 2.4, "K–O": 2.99}, "neighbours": {"K1": "12 O (3 at 3.02, 3 at 3.07 and 6 at 3.10 Å) [KO₁₂ cuboctahedron]", "K2 and K3": "12 O at 2.99 to 3.35 Å [KO₁₂ cuboctahedron]", "Ac": "6 O (3 at 2.40 and 3 at 2.48 Å) [AcO₆ octahedron, angles 86 to 93°]", "Pu1": "6 O (3 at 1.98 and 3 at 2.04 Å) [PuO₆ octahedron]", "Pu2": "6 O (3 at 2.02 and 3 at 2.27 Å) [PuO₆ octahedron, uneven bonds]", "O1 and O3": "1 Pu at 1.98 to 2.02 Å, 1 Ac at 2.40 to 2.48 Å and 4 K at 3.02 to 3.35 Å", "O2": "2 Pu at 2.04 and 2.27 Å (180° apart) and 4 K (1 at 2.99, 1 at 3.09 and 2 at 3.10 Å)"}, "shortest_distances_of_other_pairs_Å": {"K–Pu": 3.61, "K–Ac": 3.8}, "lowest_mixture_of_other_formulas": [{"formula": "K2PuO4", "space_group": "I4/mmm", "share_of_atoms": 0.544, "formation_energy_eV_per_atom": -2.475, "structure_is_from": "the Materials Project"}, {"formula": "K2Pu2O7", "space_group": "P-1", "share_of_atoms": 0.244, "formation_energy_eV_per_atom": -2.639, "structure_is_by_analogy": true}, {"formula": "Ac6PuO12", "space_group": "R-3", "share_of_atoms": 0.211, "formation_energy_eV_per_atom": -3.518, "structure_is_from": "Alexandria"}], "energy_above_that_mixture_meV_per_atom": 67}, "structure": {"cell": {"a": 6.186, "c": 7.691}, "sites": [["K", "1a", 0, 0, 0], ["K", "1b", "1/3", "2/3", 0.3106], ["K", "1c", "2/3", "1/3", 0.6702], ["Ac", "1a", 0, 0, 0.4935], ["Pu", "1b", "1/3", "2/3", 0.8409], ["Pu", "1c", "2/3", "1/3", 0.1546], ["O", "3d", 0.1829, 0.8171, 0.6922], ["O", "3d", 0.4911, 0.5089, 0.9893], ["O", "3d", 0.8218, 0.1782, 0.305]], "relaxed_in": "r²SCAN", "before_relaxation": {"source": "a calculated one from the Alexandria database", "space_group": "P-3m1", "cell": {"a": 6.207, "c": 7.723}, "sites": [["K", "1a", 0, 0, 0], ["K", "2d", "1/3", "2/3", 0.322], ["Ac", "1b", 0, 0, 0.5], ["Pu", "2d", "1/3", "2/3", 0.8456], ["O", "3e", 0.5, 0, 0], ["O", "6i", 0.1805, 0.8195, 0.6935]]}}, "notes_on_the_results": {"notes": ["The crystal's relaxation began in space group P-3m1 with 15 atoms in the primitive cell, and didn't keep that symmetry.", "Through its 6 O, Ac shares corners with 6 Pu. Through its 6 O, each Pu shares corners with 3 Ac and 3 Pu (Pu–O–Pu 180°). That count leaves out K.", "Against the structure on which the magnetic orders were first compared, the lowest one's relaxation shifts atoms by up to 0.11 Å.", "The band gap runs from the top of the valence bands at M in the majority spin to the bottom of the conduction bands at M in the other. The least direct gap within one spin lies at M. r²SCAN puts the filled 5f levels of plutonium too high and the empty ones too low, so the real gap may be much wider than r²SCAN's, as it was by 1.5 to 2 eV in our tests of three dioxides."]}, "run_times": {"relaxation_and_ground_state": ["The learned potential PET-OMat, first guess at the structure, which DFT may not use (15 atoms): 12 s on 4 vCPUs (Intel Xeon).", "r²SCAN single point, 14 runs (15 atoms): from 22 s (100 k-points, light settings) to 3.4 min (4×4×4 k-mesh, spin-polarised, light settings) on 4 vCPUs (Intel Xeon), summing to 21 min.", "r²SCAN single point, 17 runs (spin-polarised): from 20 s (30 atoms, 50 k-points, light settings) to 4.8 min (30 atoms, 72 k-points, light settings) on 16 vCPUs (Intel Xeon), summing to 28 min.", "r²SCAN relaxation, 8 runs (spin-polarised): from 73 s (15 atoms, 144 k-points, 5 steps) to 5.3 min (15 atoms, 72 k-points, 11 steps) on 16 vCPUs (Intel Xeon), summing to 18 min.", "r²SCAN single point with band energies, 2 runs (15 atoms, 144 k-points, spin-polarised): 64 s (bands at 47 k-points) and 66 s (bands at 84 k-points) on 16 vCPUs (Intel Xeon).", "r²SCAN single point with band energies (15 atoms, 4×4×4 k-mesh, bands at 13 k-points, spin-polarised): 1.8 min on 4 vCPUs (Intel Xeon).", "r²SCAN+SOC single point with band energies, 2 runs (15 atoms, 4×4×4 k-mesh): 3.2 min (bands at 13 k-points) and 7.5 min (with a search for the band edges over many further k-points) on 16 vCPUs (Intel Xeon).", "Together these used 17 vCPU-hours."]}}